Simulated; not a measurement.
{"formula": "NaAg2PtCl8", "space_group": "P2/m", "property": "band gap", "method": {"name": "HSE06, without phonons or spin–orbit coupling", "program": "dft", "known_error": "We have no test on such magnets, and in our tests on 44 magnetic insulators of 3d metals HSE06 missed the measured gap by 0.7 eV on average."}, "notes": ["Whether the gap is direct is judged in the zone of the magnetic cell, which is twice as large as the crystal's primitive cell and folds its bands.", "HSE06 with spin–orbit coupling isn't set up here for magnets.", "Spin–orbit coupling, which is left out, may change this gap.", "The remaining notes are on the crystal's structure and ground state.", "Without a U, r²SCAN+rVV10 can turn an insulating oxide or halide with moments into a metal.", "r²SCAN+rVV10 can give a metal moments that are too large, or that the real one lacks, and can choose the wrong order."], "values": {"band_gap_eV": 0.39, "gap_type": "direct", "least_direct_gap_eV": 0.39, "band_gap_with_spin_orbit_eV": null, "sizes_of_the_largest_moments_within_atomic_spheres_μB": {"Ag": 0.2, "Cl": 0.19}}, "structure": {"cell": {"a": 6.058, "b": 7.619, "c": 6.583, "beta": 113.65}, "sites": [["Na", "1a", 0, 0, 0], ["Ag", "2k", 0, 0.2274, 0.5], ["Pt", "1b", 0, 0.5, 0], ["Cl", "2m", 0.2738, 0, 0.7517], ["Cl", "2n", 0.2123, 0.5, 0.7729], ["Cl", "4o", 0.2584, 0.2867, 0.2267]], "relaxed_in": "r²SCAN+rVV10", "starting_structure": "a calculated one from the Alexandria database"}, "ground_state": {"method": "r²SCAN+rVV10", "program": "dft", "energy_above_hull_meV_per_atom": 29, "band_gap_eV": 0.0, "band_gap_with_spin_orbit_eV": 0.0, "magnetic_order": "antiferromagnetic"}, "notes_on_the_results": {"notes": ["The remaining notes are on the crystal's structure and ground state.", "The ground state's Fermi level lies about 0.2 eV below a gap of about 1.1 eV, with 2 holes between them for every 24 atoms."]}, "run_times": {"this_property": ["HSE06 single point with band energies, 2 runs (24 atoms, 30 k-points, spin-polarised): 80 s (bands at 5 k-points) and 1.9 min (bands at 11 k-points) on 32 vCPUs (Intel Xeon).", "PBEsol+U single point (24 atoms, 6 k-points, spin-polarised): 24 s on 4 vCPUs (Intel Xeon).", "HSE06 single point (24 atoms, 30 k-points, spin-polarised): 37 s on 32 vCPUs (Intel Xeon).", "Together these used 2.1 vCPU-hours."]}}